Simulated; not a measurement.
{"formula": "CsAgMnCl6", "space_group": "P312", "property": "band gap", "method": {"name": "HSE06, without phonons or spin–orbit coupling", "program": "dft", "known_error": "In our tests on 44 magnetic insulators of 3d metals, HSE06 missed the measured gap, mostly an edge of absorption, by 0.7 eV on average, and was usually too wide."}, "notes": ["The least direct gap is taken within one spin.", "HSE06's band edges were sought on its k-mesh, at points where the ground state's bands lie at or near their edges, and where its own levels pointed to a narrower gap. So a place that symmetry doesn't fix is usually taken from those bands, and is only rough.", "HSE06 can hold up moments and open a false gap in a compound that is really a metal, as many with one d electron or a mixed valence are.", "Coordinates of k are in the reciprocal axes of the conventional cell.", "The remaining notes are on the crystal's structure and ground state.", "r²SCAN+U+rVV10 can choose the wrong magnetic order, or give one to a crystal that really has none."], "caution": "The crystal's structure or ground state is in some doubt; see the notes after the results.", "structure": {"cell": {"a": 6.504, "c": 7.686}, "sites": [["Cs", "1a", 0, 0, 0], ["Ag", "1d", "1/3", "2/3", 0.5], ["Mn", "1f", "2/3", "1/3", 0.5], ["Cl", "6l", 0.3774, 0.0061, 0.6864]], "relaxed_in": "r²SCAN+U+rVV10 (U = 1.7 eV on Mn)", "starting_structure": "a calculated one from the Alexandria database"}, "values": {"band_gap_eV": 0.53, "gap_type": "indirect", "valence_top_at": "near k = (0, 0, 0.04)", "conduction_bottom_at": "near k = (0.67, −0.33, 0.06)", "least_direct_gap_eV": 0.64, "least_direct_gap_at": "near k = (0.33, 0.33, 0.12)", "sizes_of_the_largest_moments_within_atomic_spheres_μB": {"Mn": 4.36, "Ag": 0.57, "Cl": 0.16}}, "ground_state": {"method": "r²SCAN+U+rVV10", "program": "dft", "energy_above_hull_meV_per_atom": 109, "band_gap_eV": 0.07, "magnetic_order": "ferrimagnetic", "kind_of_order_is_decided_in_this_method": false}, "notes_on_the_results": {"notes": ["Both edges belong to the majority spin.", "The remaining notes are on the crystal's structure and ground state.", "The magnetic order is undecided, since the lowest states are too close to rank with confidence."]}, "run_times": {"this_property": ["HSE06 single point with band energies, 3 runs (9 atoms, 24 k-points, spin-polarised): from 53 s (bands at 4 k-points) to 2.1 min (bands at 10 k-points) on 16 vCPUs (Intel Xeon), summing to 4.6 min.", "PBEsol+U single point, 6 runs (9 atoms, 12 k-points, spin-polarised): 10 to 14 s each on 4 vCPUs (Intel Xeon), summing to 76 s.", "PBEsol+U search for the lowest filling of the orbitals (9 atoms, 12 k-points, spin-polarised, light settings): 11 s on 4 vCPUs (Intel Xeon).", "Together these used 79 vCPU-minutes."]}}